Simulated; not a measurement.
{"material": "amorphous SiO₂/largely crystalline HfO₂ with an oxide layer of 75% Be and 25% Th", "family": "dipole layers between amorphous silica and largely crystalline hafnia", "design": {"dopant": "Be", "codopant": "Th", "share": 25}, "added_cations_1e14_per_cm2": {"Be": 5.44, "Th": 1.81}, "method": "Learned potentials made this structure. NEP89 quenched the two films, and PET-MAD relaxed them, and then, with every mass set to 25 u, melted the middle of the stack at 5000 K, held it at 3200 K for 4.5 ps, cooled it to 1400 K in 9 ps and then to 100 K, and relaxed it. r²SCAN at 500 eV (PAW, Γ point, dipole correction) then relaxed it for up to 12 steps, towards 0.12 eV/Å. Atoms tagged 0 stayed where the potentials put them, and those tagged 2 moved as one body. The undoped stacks' and crystalline oxides' values were calculated beforehand in the DFT code, with the same PAW files. A threshold shift is the vacuum step of a blank, which is the same stack with a layer of HfO₂, less this stack's.", "check_against_measurements": "This method missed its check: for six elements, differences between mean shifts were 0.32 V off, where 0.25 was allowed and predicting no change gives 0.44. That supports a large change's direction, and not its size. The other quantities are unchecked. No measured shift was compared for Be. No measured shift was compared for Th.", "limits": "There is no silicon channel, gate metal or fixed charge, and the layer was put at the interface by hand. The potentials have no explicit long-range electrostatics. PET-MAD's energies favour large dipoles more than r²SCAN's do, so it probably exaggerates differences between layers. The slab's free faces can set its gap. The melt's height is fixed by an assumed volume for each oxide, which the added thickness mostly repeats.", "note": "This is one small glass. Its step scatters from glass to glass by 0.6 to 1.2 V, depending on the layer, so only the mean of many is a prediction. A state's shares are as the DFT code divides it among the atoms, and another division would give other shares.", "zero_of_the_shifts": "The blank only adds HfO₂ to HfO₂, which should shift nothing, yet its vacuum step lies 0.26 ± 0.05 V from that of the stack with no layer, for an unknown cause. So the zero of these shifts is unsure by about that much, and those from the blank were mostly more negative than the measured ones. This layer's mean shift is negative from the blank and positive from the stack with no layer, so the calculation doesn't show which way it moves a threshold.", "threshold_shift_of_all_cells_V": {"mean": -0.109, "standard_error": 0.065, "cells": 127, "mean_from_the_stack_with_no_layer": 0.157}, "r2SCAN": {"vacuum_step_hafnia_less_silica_eV": -1.501, "slab_gap_eV": 3.728, "highest_filled_state_shares": {"Si": 0.0, "O": 0.92, "Hf": 0.01, "Be": 0.06, "Th": 0.01}, "lowest_empty_state_shares": {"Si": 0.0, "O": 0.39, "Hf": 0.6, "Be": 0.0, "Th": 0.0}, "threshold_shift_V": -0.416, "largest_force_left_eV_per_angstrom": 0.12, "dopants": {"Be": {"effective_coordination_number": 3.15, "oxygen_bond_angstrom": 1.577, "share_of_its_oxygens_on_Si": 0.12, "share_of_its_oxygens_on_Hf": 0.75}, "Th": {"effective_coordination_number": 5.51, "oxygen_bond_angstrom": 2.322, "share_of_its_oxygens_on_Si": 0.27, "share_of_its_oxygens_on_Hf": 0.55}}, "Si_O_Si_bridges": 45, "oxygens_on_one_Si": 6, "O_O_bonds": 0}, "structure_from_the_learned_potentials": {"cell_angstrom": [10.5, 10.5, 28.0], "elements": "Si Si O O Si O Si O O O O O Si O O O Si O O O O Si O O Si O O O O O Si O O O O O O Si O O Si O O O Si O O O O O O Si O Si O O O Si O Si Si O Si Si Si Si Si O Si O Si O O O O Hf O Hf O O Hf O O Hf Hf Hf O Hf Hf O Hf O O O O O O O O Hf Hf O O O Hf Hf O Hf O O O O O Hf O O Hf Hf O O O Hf O O O O O Hf O O O Hf Hf O O O O Hf Hf Hf O O O O Be O O Th O O O O Be O Be O Be Be O Th O Be", "tags": "111011001010100101001111001110011000111011100111001000000111101000000110222122221111121121111222212122212212221121122211112111211122212211212121111111111111111111", "positions_angstrom": [[9.633, 4.325, 11.606], [0.692, 5.521, 14.074], [9.758, 7.677, 10.048], [8.092, 8.083, 7.879], [0.158, 2.717, 9.227], [9.778, 0.352, 14.91], [3.524, 4.917, 7.905], [3.116, 3.634, 6.96], [1.666, 9.195, 10.206], [4.098, 6.416, 5.413], [4.062, 3.143, 11.487], [0.769, 2.7, 5.984], [0.561, 8.163, 10.965], [2.774, 8.664, 6.383], [2.64, 6.227, 7.546], [7.64, 1.489, 9.852], [5.498, 5.743, 6.045], [0.004, 4.002, 10.25], [1.29, 6.825, 5.457], [4.812, 10.078, 5.977], [4.351, 8.6, 10.452], [4.311, 4.606, 10.796], [10.408, 5.161, 12.701], [3.487, 0.557, 10.859], [6.309, 0.128, 6.171], [5.06, 5.32, 7.552], [5.97, 8.065, 12.646], [3.947, 5.876, 11.737], [3.383, 4.626, 9.471], [6.863, 2.955, 7.614], [2.055, 2.389, 6.94], [5.166, 1.956, 9.402], [3.061, 8.195, 13.036], [10.346, 6.828, 7.798], [1.585, 2.335, 8.498], [8.13, 5.674, 8.892], [10.34, 8.693, 12.33], [7.23, 0.557, 11.131], [5.919, 1.266, 11.846], [6.619, 6.899, 5.989], [9.955, 1.379, 11.795], [10.33, 1.458, 10.22], [6.577, 7.08, 10.332], [3.594, 10.123, 8.412], [2.75, 7.057, 6.152], [8.208, 5.053, 11.356], [5.882, 4.617, 10.339], [6.78, 9.603, 10.667], [6.418, 1.572, 5.412], [9.166, 7.465, 5.557], [8.548, 0.511, 12.102], [3.431, 10.082, 6.806], [10.021, 4.987, 6.047], [7.791, 7.989, 6.272], [2.642, 0.963, 6.442], [6.151, 4.342, 5.438], [6.517, 0.387, 7.756], [2.706, 6.744, 12.42], [1.538, 6.894, 11.297], [3.222, 9.697, 9.972], [4.599, 1.724, 10.916], [9.66, 3.036, 7.967], [7.168, 5.591, 10.228], [9.029, 7.041, 8.718], [10.364, 6.546, 6.187], [6.956, 3.012, 5.981], [6.589, 1.735, 8.642], [8.534, 3.008, 5.585], [9.867, 3.431, 6.392], [0.645, 0.978, 12.754], [5.85, 8.322, 11.08], [7.341, 9.453, 5.719], [6.064, 7.406, 22.582], [8.456, 9.155, 20.575], [3.256, 0.405, 22.529], [5.767, 3.851, 17.39], [5.735, 2.156, 20.771], [9.873, 0.402, 21.06], [6.063, 0.406, 22.582], [3.207, 9.157, 20.573], [3.48, 9.491, 14.577], [1.585, 10.17, 15.156], [9.389, 5.53, 16.813], [3.246, 2.097, 18.461], [0.365, 4.2, 17.111], [7.208, 9.155, 22.159], [2.132, 3.704, 17.94], [5.861, 0.428, 16.766], [4.622, 7.406, 21.055], [7.024, 5.288, 16.739], [3.108, 9.344, 18.363], [9.93, 2.215, 16.871], [9.338, 2.847, 12.293], [5.735, 5.655, 20.77], [3.206, 2.157, 20.573], [0.814, 0.402, 22.585], [3.206, 5.659, 20.573], [6.706, 0.626, 14.925], [8.504, 3.907, 22.534], [8.256, 5.623, 18.486], [1.959, 5.653, 22.16], [6.063, 3.907, 22.584], [0.484, 9.154, 20.772], [6.546, 9.034, 16.918], [7.209, 5.655, 22.16], [1.959, 2.153, 22.16], [4.304, 0.612, 14.029], [7.208, 2.155, 22.161], [0.814, 3.904, 22.588], [3.254, 3.905, 22.528], [4.844, 7.994, 14.994], [3.906, 7.496, 18.787], [8.456, 2.157, 20.576], [6.008, 7.085, 16.348], [4.007, 9.816, 16.623], [3.256, 7.406, 22.531], [9.872, 7.403, 21.06], [4.623, 3.907, 21.056], [4.389, 0.389, 18.968], [9.725, 3.91, 18.907], [7.071, 7.234, 18.432], [3.164, 5.608, 18.421], [0.484, 5.654, 20.773], [7.147, 3.851, 18.845], [2.224, 5.782, 13.64], [9.67, 7.382, 18.901], [0.483, 2.154, 20.775], [0.26, 0.045, 16.94], [4.611, 2.177, 16.969], [1.915, 0.714, 18.004], [0.816, 7.403, 22.585], [1.96, 9.152, 22.159], [9.872, 3.903, 21.061], [9.682, 0.369, 18.81], [8.505, 7.406, 22.535], [8.505, 0.404, 22.533], [5.762, 5.788, 14.338], [8.093, 9.044, 18.352], [4.623, 0.407, 21.057], [8.463, 2.131, 18.433], [5.734, 9.156, 20.769], [9.313, 9.127, 16.749], [8.456, 5.658, 20.575], [7.176, 0.46, 18.375], [6.526, 4.495, 14.151], [1.257, 8.778, 17.765], [6.19, 2.95, 14.051], [8.337, 2.304, 14.717], [4.42, 3.907, 18.98], [8.103, 4.499, 14.562], [4.556, 5.564, 16.998], [0.634, 4.291, 15.133], [8.256, 5.622, 15.648], [0.039, 6.905, 14.634], [0.66, 0.413, 14.147], [7.8, 7.178, 15.29], [5.433, 7.162, 13.766], [5.591, 1.463, 13.979], [1.322, 6.096, 17.79], [9.183, 8.542, 14.279], [7.218, 2.413, 16.763], [0.51, 7.42, 18.046]]}, "structure_after_r2SCAN": {"cell_angstrom": [10.5, 10.5, 28.0], "elements": "Si Si O O Si O Si O O O O O Si O O O Si O O O O Si O O Si O O O O O Si O O O O O O Si O O Si O O O Si O O O O O O Si O Si O O O Si O Si Si O Si Si Si Si Si O Si O Si O O O O Hf O Hf O O Hf O O Hf Hf Hf O Hf Hf O Hf O O O O O O O O Hf Hf O O O Hf Hf O Hf O O O O O Hf O O Hf Hf O O O Hf O O O O O Hf O O O Hf Hf O O O O Hf Hf Hf O O O O Be O O Th O O O O Be O Be O Be Be O Th O Be", "tags": "111011001010100101001111001110011000111011100111001000000111101000000110222122221111121121111222212122212212221121122211112111211122212211212121111111111111111111", "positions_angstrom": [[9.654, 4.306, 11.547], [0.708, 5.519, 13.972], [9.748, 7.686, 10.039], [8.092, 8.083, 7.879], [0.165, 2.708, 9.197], [9.865, 0.138, 14.715], [3.524, 4.917, 7.905], [3.116, 3.634, 6.96], [1.695, 9.17, 10.154], [4.098, 6.416, 5.413], [4.086, 3.107, 11.483], [0.769, 2.7, 5.984], [0.595, 8.142, 10.908], [2.774, 8.664, 6.383], [2.64, 6.227, 7.546], [7.654, 1.5, 9.837], [5.498, 5.743, 6.045], [0.031, 3.994, 10.202], [1.29, 6.825, 5.457], [4.812, 10.078, 5.977], [4.412, 8.602, 10.384], [4.33, 4.559, 10.768], [10.437, 5.186, 12.585], [3.493, 0.524, 10.866], [6.309, 0.128, 6.171], [5.06, 5.32, 7.552], [6.028, 8.037, 12.591], [3.977, 5.857, 11.667], [3.384, 4.582, 9.459], [6.863, 2.955, 7.614], [2.055, 2.389, 6.94], [5.168, 1.927, 9.404], [3.08, 8.196, 12.812], [10.346, 6.828, 7.798], [1.585, 2.335, 8.498], [8.13, 5.674, 8.892], [10.421, 8.698, 12.277], [7.271, 0.526, 11.083], [5.942, 1.191, 11.821], [6.619, 6.899, 5.989], [10.016, 1.338, 11.705], [10.327, 1.412, 10.128], [6.576, 7.036, 10.298], [3.594, 10.123, 8.412], [2.75, 7.057, 6.152], [8.206, 4.995, 11.324], [5.894, 4.563, 10.301], [6.865, 9.561, 10.625], [6.418, 1.572, 5.412], [9.166, 7.465, 5.557], [8.592, 0.502, 12.048], [3.431, 10.082, 6.806], [10.021, 4.987, 6.047], [7.791, 7.989, 6.272], [2.642, 0.963, 6.442], [6.151, 4.342, 5.438], [6.517, 0.387, 7.756], [2.712, 6.72, 12.292], [1.546, 6.839, 11.166], [3.244, 9.676, 9.954], [4.604, 1.685, 10.911], [9.66, 3.036, 7.967], [7.166, 5.55, 10.204], [9.029, 7.041, 8.718], [10.364, 6.546, 6.187], [6.956, 3.012, 5.981], [6.589, 1.735, 8.642], [8.534, 3.008, 5.585], [9.867, 3.431, 6.392], [0.721, 0.948, 12.635], [5.889, 8.303, 11.025], [7.341, 9.453, 5.719], [6.128, 7.192, 22.326], [8.52, 8.941, 20.319], [3.32, 0.191, 22.273], [5.819, 3.619, 17.135], [5.799, 1.942, 20.515], [9.937, 0.188, 20.804], [6.127, 0.192, 22.326], [3.27, 8.942, 20.316], [3.555, 9.364, 14.412], [1.699, 10.061, 14.971], [9.434, 5.323, 16.601], [3.313, 1.872, 18.208], [0.435, 4.019, 16.891], [7.271, 8.941, 21.903], [2.201, 3.493, 17.697], [5.962, 0.227, 16.48], [4.686, 7.192, 20.799], [7.066, 5.063, 16.506], [3.173, 9.126, 18.125], [9.984, 2.052, 16.62], [9.418, 2.81, 12.204], [5.799, 5.441, 20.514], [3.27, 1.943, 20.317], [0.878, 0.188, 22.329], [3.27, 5.445, 20.317], [6.915, 0.414, 14.66], [8.568, 3.692, 22.278], [8.289, 5.402, 18.25], [2.023, 5.439, 21.904], [6.127, 3.693, 22.328], [0.548, 8.94, 20.516], [6.602, 8.827, 16.665], [7.272, 5.441, 21.904], [2.023, 1.939, 21.904], [4.467, 0.469, 13.968], [7.272, 1.94, 21.904], [0.878, 3.69, 22.332], [3.318, 3.691, 22.272], [4.801, 7.748, 14.823], [3.992, 7.276, 18.516], [8.52, 1.942, 20.32], [6.019, 6.864, 16.149], [4.097, 9.622, 16.427], [3.32, 7.192, 22.275], [9.935, 7.189, 20.804], [4.686, 3.692, 20.8], [4.444, 0.176, 18.737], [9.786, 3.708, 18.671], [7.107, 7.021, 18.204], [3.223, 5.386, 18.165], [0.548, 5.439, 20.517], [7.197, 3.627, 18.608], [2.241, 5.817, 13.553], [9.732, 7.177, 18.642], [0.547, 1.94, 20.519], [0.345, -0.174, 16.707], [4.683, 1.939, 16.734], [1.975, 0.497, 17.781], [0.879, 7.189, 22.329], [2.024, 8.938, 21.903], [9.935, 3.689, 20.805], [9.753, 0.177, 18.568], [8.569, 7.192, 22.279], [8.569, 0.19, 22.277], [5.837, 5.613, 14.079], [8.139, 8.826, 18.111], [4.687, 0.193, 20.801], [8.53, 1.92, 18.192], [5.798, 8.942, 20.513], [9.357, 8.933, 16.53], [8.52, 5.443, 20.319], [7.244, 0.242, 18.12], [6.629, 4.333, 13.949], [1.319, 8.56, 17.49], [6.289, 2.793, 13.926], [8.456, 2.166, 14.551], [4.483, 3.689, 18.726], [8.198, 4.358, 14.332], [4.593, 5.315, 16.739], [0.702, 4.21, 14.932], [8.301, 5.455, 15.444], [0.025, 6.867, 14.55], [0.734, 0.2, 13.942], [7.815, 6.975, 15.139], [5.461, 6.992, 13.592], [5.756, 1.296, 13.752], [1.378, 5.89, 17.549], [9.071, 8.458, 14.134], [7.28, 2.184, 16.545], [0.547, 7.213, 17.748]]}, "run_times": ["melt and quench of 2 cells with the learned potential PET-MAD, 64 runs (162 atoms): 2,350 to 7,315 s each on 4 vCPUs (AMD EPYC, Intel Xeon).", "r²SCAN relaxation, 128 runs (162 atoms): 141 to 1,270 s each on 16 vCPUs (AMD EPYC, Intel Xeon).", "HSE06 single point, 4 runs (162 atoms): 645 to 1,052 s each on 16 vCPUs (AMD EPYC, Intel Xeon)."]}